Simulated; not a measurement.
{"formula": "NaTbP2S6", "space_group": "P-1", "property": "surface energy and band edges", "of": {"face": "(0 1 1)", "termination": "S, with Na at 0.31 Å beneath it as cut"}, "method": {"name": "r²SCAN on a slab, with HSE06 for the band edges that are marked so", "program": "our DFT code", "known_error": "In our tests on ten faces, ionisation energies were on average 0.4 eV off in HSE06 and 0.8 in r²SCAN, and up to 1.1 and 1.7 too low (MgO), and seven faces' affinities 0.3 and 0.4 eV off on average, and up to 0.9 and 1.2; the surface energy is untested."}, "notes": ["The cut breaks 5.1 Na–S (2.86 to 3.56 Å) and 2.5 Tb–S (2.99 Å) bonds per nm², besides 2.5 Na–S (3.62 Å) contacts, for the two new faces together.", "The band edges leave out the 4f levels of Tb, which may really lie in the gap and set the ionisation energy or the affinity.", "The slab is bare and stoichiometric. A learned potential (PET-OMat) chose its cut and starting positions, from which r²SCAN relaxed it, with its middle held. A reconstruction may have been missed.", "The remaining notes are on the crystal's structure and ground state.", "Tb is calculated as trivalent, with its 4f electrons held in the core, so their moment and levels are left out. Its PAW file is pslibrary's, regenerated with an added f projector that was set by agreement with VASP.", "The gap in r²SCAN is usually too narrow, but the 4f levels that are left out, above all Pr's and Tb's, can really lie inside a wide gap, and make the real one narrower still."], "caution": "Some of these results are doubtful; see the notes after them.", "values": {"surface_energy_J_per_m2": 0.15, "ionisation_energy_eV": 6.07, "electron_affinity_eV": 3.15, "ionisation_energy_hse06_eV": 6.46, "electron_affinity_hse06_eV": 2.89, "gap_at_face_eV": 2.92, "tensile_surface_stress_averaged_over_directions_N_per_m": 0.2, "outer_atoms_move_out_from_slab_middle_A": {"S": -0.13}}, "structure": {"cell": {"a": 6.945, "b": 7.171, "c": 9.165, "alpha": 87.12, "beta": 87.93, "gamma": 87.78}, "sites": [["Na", "2i", 0.0302, 0.1015, 0.223], ["Tb", "2i", 0.4789, 0.6186, 0.2484], ["P", "2i", 0.1474, 0.5393, 0.5289], ["P", "2i", 0.4344, 0.8925, 0.9356], ["S", "2i", 0.1456, 0.5346, 0.7497], ["S", "2i", 0.1957, 0.7889, 0.4285], ["S", "2i", 0.2068, 0.8008, 0.0599], ["S", "2i", 0.3327, 0.3368, 0.4525], ["S", "2i", 0.3574, 0.3168, 0.0618], ["S", "2i", 0.3724, 0.0181, 0.7412]], "relaxed_in": "r²SCAN", "starting_structure": "a calculated one from the Open Quantum Materials Database", "slab": {"atoms": 60, "thickness_A": 17.3, "surface_cell": {"a": 6.94, "b": 11.35, "gamma": 90.3}}}, "ground_state": {"method": "r²SCAN", "program": "our DFT code", "energy_above_hull_meV_per_atom": 0, "magnetic_order_without_4f_moments": "none"}, "notes_on_the_results": {"notes": ["The face is weakly bound and r²SCAN lacks long-range dispersion forces, so its surface energy may be too low."]}, "run_times": {"this_property": ["The learned potential PET-OMat, first guess at the structure, which DFT may not use (20 atoms): 8 s on 4 vCPUs (Intel Xeon).", "The learned potential PET-OMat, screening and relaxations of candidate slabs, 3 runs (at most 128 atoms): from 68 s (1 face) to 12 min (15 faces) on 16 vCPUs, summing to 16 min.", "Our DFT code, r²SCAN relaxation in a fixed cell (40 atoms, 6 k-points, cell with vacuum, 5 steps): 5 s on one H100 GPU.", "Our DFT code, r²SCAN relaxation in a fixed cell, 5 runs (cell with vacuum): from 27 s (40 atoms, 6 k-points, 4 steps) to 2.2 min (120 atoms, 4 k-points, 7 steps) on 16 vCPUs (AMD EPYC), summing to 5.2 min.", "Our DFT code, r²SCAN single point, 4 runs: from 13 s (20 atoms, 30 k-points) to 54 s (40 atoms, 6 k-points, cell with vacuum) on 4 vCPUs, summing to 97 s.", "Our DFT code, r²SCAN single point, 8 runs (cell with vacuum): from 13 s (40 atoms, 4 k-points) to 71 s (120 atoms, 4 k-points) on 16 vCPUs (AMD EPYC), summing to 3.6 min.", "Our DFT code, r²SCAN single point with band energies, 3 runs (cell with vacuum): from 61 s (60 atoms, 6 k-points, bands at 17 k-points) to 2.6 min (120 atoms, 4 k-points, bands at 14 k-points) on 16 vCPUs (AMD EPYC), summing to 4.6 min.", "Our DFT code, r²SCAN single point with band energies, 2 runs (20 atoms, bands at 1 k-point): 11 s (18 k-points) and 13 s (24 k-points) on 4 vCPUs (AMD EPYC).", "Our DFT code, HSE06 single point with band energies (20 atoms, 24 k-points, bands at 2 k-points): 2.6 min on 32 vCPUs (AMD EPYC).", "Our DFT code, HSE06 single point, 2 runs (40 atoms, 4 k-points, cell with vacuum): 14 to 19 min each on 16 vCPUs (AMD EPYC).", "Our DFT code, HSE06 single point (80 atoms, 2 k-points, cell with vacuum): 34 min on 32 vCPUs (AMD EPYC).", "Together these used 36 vCPU-hours and 5 s of an H100.", "These runs were for 3 cuts of its faces together."]}}